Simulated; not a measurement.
{"material": "amorphous Zr₀.₈La₀.₂O₁.₆₃N₀.₁₈ on GaN", "family": "amorphous insulators on GaN and silicon carbide", "design": {"channel": "GaN", "host": "Zr", "guest": "La", "share": 0.2, "nitrogen": 0.1}, "what": "one periodic stack of amorphous Zr₀.₈La₀.₂O₁.₆₃N₀.₁₈ and GaN(0001), with two interfaces", "formula": "Ga120La7Zr28H18N127O65", "method": "Quenched from the melt with the learned potential PET-MAD, and partly relaxed in r²SCAN with the channel's inner planes held. The barriers use this stack's line-up, HSE06 edges for the channel, and dielectric-dependent PBE0 edges for the vibrating glass. The channel is two mirrored halves, whose backs are capped with hydrogen and face each other across a gap.", "check_against_measurements": {"summary": "Barriers for holes were compared with 18 photoemission values from three groups, mostly of simple oxides on GaN. A change of insulator within one group's values was 0.63 eV off, against 1.03 eV for predicting no change, but among the metal oxides alone it was hardly better than predicting no change. Barriers for electrons failed the same check (1.6 eV off, no better than no change), and oxynitrides, the interface's own dipole and the other properties are unchecked.", "properties": {"barrier for holes": {"bar": "missed, with an error in a change of 0.63 eV, where 0.5 was allowed and predicting no change gives 1.03", "least_change_taken_as_resolved": "0.65 eV"}}, "failed": {"barrier for electrons": "an error in a change of 1.63 eV, against a bar of 0.50 and 1.60 for predicting no change"}}, "known_limit": "Against 12 measured cases on GaN and SiC, ten of this method's conduction edges were within about 0.8 eV, as often high as low. MgO's was about 3 eV too low, and that of an oxide of Al and Ti 1.5 eV too high. So a change in the barrier for electrons between insulators was no better than predicting none.", "caveats": ["By our own rule, a cell is partly crystallised if its cations' strongest Bragg peak is over half a perfect crystal's. Glassy ones have 0.15 to 0.4 of it, and some lie between.", "The hybrid's gaps of these glasses can miss those of real films by about 2 eV either way. Silica's is 9.9 eV against a measured 8.9 (Afanas'ev and Stesmans, 2000), and MgO's barriers on GaN are 2.3 eV for holes and 0.1 for electrons, against a measured 1.2 and 2.8 (Supardan and colleagues, 2019)."], "against_photoemission": "This very pair wasn't compared. In the check's ZrO₂ on GaN, the insulator's conduction edge over the channel's valence edge is 0.32 eV below one group's measured value, and the barrier for holes is 0.75 eV above one group's measured value. Nitrogen moves the valence edge, and this design may miss by another amount.", "quench_ps": 13.8, "partly_crystallised": false, "strongest_bragg_peak_of_the_cations": 0.294, "barriers_ev": {"electrons": 1.078, "holes": 0.382}, "r2scan_gap_at_one_k_point_ev": 2.123, "largest_force_left_ev_angstrom": 0.089, "structure_from_learned_potential": {"lattice_angstrom": [[9.567, 5.524, 0.0], [-9.567, 5.524, 0.0], [0.0, 0.0, 44.637]], "sites_fractional": [["Ga", 0.0045, 0.5035, 0.628], ["Ga", 0.1688, 0.8324, 0.6295], ["Ga", 0.003, 0.9997, 0.6288], ["Ga", 0.1511, 0.3233, 0.6256], ["Ga", 0.3332, 0.6637, 0.6297], ["Ga", 0.3319, 0.1716, 0.6273], ["Ga", 0.5036, 0.5017, 0.627], ["Ga", 0.6685, 0.8358, 0.6285], ["Ga", 0.4978, 0.0026, 0.6289], ["Ga", 0.6697, 0.3342, 0.6289], ["Ga", 0.8337, 0.6678, 0.628], ["Ga", 0.8314, 0.1664, 0.6286], ["N", 0.1707, 0.6688, 0.614], ["N", 0.3314, 0.0019, 0.6145], ["N", 0.1646, 0.1638, 0.6125], ["N", 0.3299, 0.4946, 0.6149], ["N", 0.4994, 0.8343, 0.6159], ["N", 0.5035, 0.3345, 0.6144], ["N", 0.6681, 0.6697, 0.6135], ["N", 0.8354, 0.0012, 0.6142], ["N", 0.6645, 0.1662, 0.6141], ["N", 0.8349, 0.5013, 0.6144], ["N", 0.0025, 0.8319, 0.6148], ["N", 0.9908, 0.3341, 0.6127], ["Ga", 0.1673, 0.6672, 0.5705], ["Ga", 0.3328, 0.9999, 0.5706], ["Ga", 0.1662, 0.1657, 0.5696], ["Ga", 0.3328, 0.4996, 0.5706], ["Ga", 0.4999, 0.8335, 0.5711], ["Ga", 0.5008, 0.3333, 0.5703], ["Ga", 0.6673, 0.6675, 0.57], ["Ga", 0.8339, 0.0004, 0.5706], ["Ga", 0.6666, 0.1667, 0.5705], ["Ga", 0.8336, 0.5, 0.5706], ["Ga", 0.0008, 0.8333, 0.5708], ["Ga", 0.9981, 0.3334, 0.5696], ["N", 0.0, 0.5, 0.5561], ["N", 0.1667, 0.8333, 0.5561], ["N", 0.0, 0.0, 0.5561], ["N", 0.1667, 0.3333, 0.5561], ["N", 0.3333, 0.6667, 0.5561], ["N", 0.3333, 0.1667, 0.5561], ["N", 0.5, 0.5, 0.5561], ["N", 0.6667, 0.8333, 0.5561], ["N", 0.5, 0.0, 0.5561], ["N", 0.6667, 0.3333, 0.5561], ["N", 0.8333, 0.6667, 0.5561], ["N", 0.8333, 0.1667, 0.5561], ["Ga", 0.0, 0.5, 0.5122], ["Ga", 0.1667, 0.8333, 0.5122], ["Ga", 0.0, 0.0, 0.5122], ["Ga", 0.1667, 0.3333, 0.5122], ["Ga", 0.3333, 0.6667, 0.5122], ["Ga", 0.3333, 0.1667, 0.5122], ["Ga", 0.5, 0.5, 0.5122], ["Ga", 0.6667, 0.8333, 0.5122], ["Ga", 0.5, 0.0, 0.5122], ["Ga", 0.6667, 0.3333, 0.5122], ["Ga", 0.8333, 0.6667, 0.5122], ["Ga", 0.8333, 0.1667, 0.5122], ["N", 0.1667, 0.6667, 0.4979], ["N", 0.3333, 1.0, 0.4979], ["N", 0.1667, 0.1667, 0.4979], ["N", 0.3333, 0.5, 0.4979], ["N", 0.5, 0.8333, 0.4979], ["N", 0.5, 0.3333, 0.4979], ["N", 0.6667, 0.6667, 0.4979], ["N", 0.8333, 1.0, 0.4979], ["N", 0.6667, 0.1667, 0.4979], ["N", 0.8333, 0.5, 0.4979], ["N", 0.0, 0.8333, 0.4979], ["N", 1.0, 0.3333, 0.4979], ["Ga", 0.1667, 0.6667, 0.454], ["Ga", 0.3333, 1.0, 0.454], ["Ga", 0.1667, 0.1667, 0.454], ["Ga", 0.3333, 0.5, 0.454], ["Ga", 0.5, 0.8333, 0.454], ["Ga", 0.5, 0.3333, 0.454], ["Ga", 0.6667, 0.6667, 0.454], ["Ga", 0.8333, 1.0, 0.454], ["Ga", 0.6667, 0.1667, 0.454], ["Ga", 0.8333, 0.5, 0.454], ["Ga", 0.0, 0.8333, 0.454], ["Ga", 1.0, 0.3333, 0.454], ["N", 0.0, 0.5, 0.4397], ["N", 0.1667, 0.8333, 0.4397], ["N", 0.0, 0.0, 0.4397], ["N", 0.1667, 0.3333, 0.4397], ["N", 0.3333, 0.6667, 0.4397], ["N", 0.3333, 0.1667, 0.4397], ["N", 0.5, 0.5, 0.4397], ["N", 0.6667, 0.8333, 0.4397], ["N", 0.5, 0.0, 0.4397], ["N", 0.6667, 0.3333, 0.4397], ["N", 0.8333, 0.6667, 0.4397], ["N", 0.8333, 0.1667, 0.4397], ["Ga", 0.0, 0.5, 0.3958], ["Ga", 0.1667, 0.8333, 0.3958], ["Ga", 0.0, 0.0, 0.3958], ["Ga", 0.1667, 0.3333, 0.3958], ["Ga", 0.3333, 0.6667, 0.3958], ["Ga", 0.3333, 0.1667, 0.3958], ["Ga", 0.5, 0.5, 0.3958], ["Ga", 0.6667, 0.8333, 0.3958], ["Ga", 0.5, 0.0, 0.3958], ["Ga", 0.6667, 0.3333, 0.3958], ["Ga", 0.8333, 0.6667, 0.3958], ["Ga", 0.8333, 0.1667, 0.3958], ["N", 0.1667, 0.6667, 0.3815], ["N", 0.3333, 1.0, 0.3815], ["N", 0.1667, 0.1667, 0.3815], ["N", 0.3333, 0.5, 0.3815], ["N", 0.5, 0.8333, 0.3815], ["N", 0.5, 0.3333, 0.3815], ["N", 0.6667, 0.6667, 0.3815], ["N", 0.8333, 1.0, 0.3815], ["N", 0.6667, 0.1667, 0.3815], ["N", 0.8333, 0.5, 0.3815], ["N", 0.0, 0.8333, 0.3815], ["N", 1.0, 0.3333, 0.3815], ["H", 0.3333, 1.0, 0.3586], ["H", 0.1667, 0.1667, 0.3586], ["H", 0.3333, 0.5, 0.3586], ["H", 0.5, 0.8333, 0.3586], ["H", 0.6667, 0.6667, 0.3586], ["H", 0.6667, 0.1667, 0.3586], ["H", 0.8333, 0.5, 0.3586], ["H", 0.0, 0.8333, 0.3586], ["H", 1.0, 0.3333, 0.3586], ["Ga", 0.0044, 0.5, 0.999], ["Ga", 0.17, 0.8366, 0.9985], ["Ga", 0.9985, 0.995, 0.003], ["Ga", 0.1699, 0.3299, 0.0012], ["Ga", 0.3311, 0.6618, 0.9971], ["Ga", 0.3434, 0.1669, 0.9974], ["Ga", 0.5044, 0.5019, 0.9996], ["Ga", 0.6617, 0.8344, 0.0043], ["Ga", 0.5, 0.9979, 0.9996], ["Ga", 0.6754, 0.3389, 0.0006], ["Ga", 0.8374, 0.6698, 0.0015], ["Ga", 0.8341, 0.1669, 0.009], ["N", 0.1683, 0.668, 0.0131], ["N", 0.3367, 0.0011, 0.014], ["N", 0.1722, 0.1628, 0.0132], ["N", 0.3351, 0.4983, 0.0139], ["N", 0.4924, 0.83, 0.0152], ["N", 0.5051, 0.3349, 0.0137], ["N", 0.6686, 0.6687, 0.0151], ["N", 0.8333, 0.0, 0.0168], ["N", 0.6661, 0.1658, 0.015], ["N", 0.8405, 0.5035, 0.0146], ["N", 0.0045, 0.8334, 0.0155], ["N", 0.0032, 0.3335, 0.015], ["Ga", 0.1677, 0.6677, 0.0571], ["Ga", 0.3332, 0.0002, 0.0577], ["Ga", 0.1687, 0.1664, 0.0578], ["Ga", 0.3346, 0.5011, 0.0577], ["Ga", 0.4973, 0.8325, 0.0585], ["Ga", 0.4999, 0.3333, 0.0576], ["Ga", 0.6667, 0.6658, 0.0587], ["Ga", 0.8334, 0.9987, 0.0604], ["Ga", 0.6641, 0.1662, 0.0592], ["Ga", 0.8348, 0.5006, 0.0582], ["Ga", 0.0012, 0.8327, 0.0587], ["Ga", 0.0025, 0.3359, 0.0593], ["N", 0.0, 0.5, 0.0725], ["N", 0.1667, 0.8333, 0.0725], ["N", 0.0, 0.0, 0.0725], ["N", 0.1667, 0.3333, 0.0725], ["N", 0.3333, 0.6667, 0.0725], ["N", 0.3333, 0.1667, 0.0725], ["N", 0.5, 0.5, 0.0725], ["N", 0.6667, 0.8333, 0.0725], ["N", 0.5, 0.0, 0.0725], ["N", 0.6667, 0.3333, 0.0725], ["N", 0.8333, 0.6667, 0.0725], ["N", 0.8333, 0.1667, 0.0725], ["Ga", 0.0, 0.5, 0.1164], ["Ga", 0.1667, 0.8333, 0.1164], ["Ga", 0.0, 0.0, 0.1164], ["Ga", 0.1667, 0.3333, 0.1164], ["Ga", 0.3333, 0.6667, 0.1164], ["Ga", 0.3333, 0.1667, 0.1164], ["Ga", 0.5, 0.5, 0.1164], ["Ga", 0.6667, 0.8333, 0.1164], ["Ga", 0.5, 0.0, 0.1164], ["Ga", 0.6667, 0.3333, 0.1164], ["Ga", 0.8333, 0.6667, 0.1164], ["Ga", 0.8333, 0.1667, 0.1164], ["N", 0.1667, 0.6667, 0.1307], ["N", 0.3333, 1.0, 0.1307], ["N", 0.1667, 0.1667, 0.1307], ["N", 0.3333, 0.5, 0.1307], ["N", 0.5, 0.8333, 0.1307], ["N", 0.5, 0.3333, 0.1307], ["N", 0.6667, 0.6667, 0.1307], ["N", 0.8333, 1.0, 0.1307], ["N", 0.6667, 0.1667, 0.1307], ["N", 0.8333, 0.5, 0.1307], ["N", 0.0, 0.8333, 0.1307], ["N", 1.0, 0.3333, 0.1307], ["Ga", 0.1667, 0.6667, 0.1746], ["Ga", 0.3333, 1.0, 0.1746], ["Ga", 0.1667, 0.1667, 0.1746], ["Ga", 0.3333, 0.5, 0.1746], ["Ga", 0.5, 0.8333, 0.1746], ["Ga", 0.5, 0.3333, 0.1746], ["Ga", 0.6667, 0.6667, 0.1746], ["Ga", 0.8333, 1.0, 0.1746], ["Ga", 0.6667, 0.1667, 0.1746], ["Ga", 0.8333, 0.5, 0.1746], ["Ga", 0.0, 0.8333, 0.1746], ["Ga", 1.0, 0.3333, 0.1746], ["N", 0.0, 0.5, 0.1889], ["N", 0.1667, 0.8333, 0.1889], ["N", 0.0, 0.0, 0.1889], ["N", 0.1667, 0.3333, 0.1889], ["N", 0.3333, 0.6667, 0.1889], ["N", 0.3333, 0.1667, 0.1889], ["N", 0.5, 0.5, 0.1889], ["N", 0.6667, 0.8333, 0.1889], ["N", 0.5, 0.0, 0.1889], ["N", 0.6667, 0.3333, 0.1889], ["N", 0.8333, 0.6667, 0.1889], ["N", 0.8333, 0.1667, 0.1889], ["Ga", 0.0, 0.5, 0.2327], ["Ga", 0.1667, 0.8333, 0.2327], ["Ga", 0.0, 0.0, 0.2327], ["Ga", 0.1667, 0.3333, 0.2327], ["Ga", 0.3333, 0.6667, 0.2327], ["Ga", 0.3333, 0.1667, 0.2327], ["Ga", 0.5, 0.5, 0.2327], ["Ga", 0.6667, 0.8333, 0.2327], ["Ga", 0.5, 0.0, 0.2327], ["Ga", 0.6667, 0.3333, 0.2327], ["Ga", 0.8333, 0.6667, 0.2327], ["Ga", 0.8333, 0.1667, 0.2327], ["N", 0.1667, 0.6667, 0.2471], ["N", 0.3333, 1.0, 0.2471], ["N", 0.1667, 0.1667, 0.2471], ["N", 0.3333, 0.5, 0.2471], ["N", 0.5, 0.8333, 0.2471], ["N", 0.5, 0.3333, 0.2471], ["N", 0.6667, 0.6667, 0.2471], ["N", 0.8333, 1.0, 0.2471], ["N", 0.6667, 0.1667, 0.2471], ["N", 0.8333, 0.5, 0.2471], ["N", 0.0, 0.8333, 0.2471], ["N", 1.0, 0.3333, 0.2471], ["H", 0.3333, 1.0, 0.2699], ["H", 0.1667, 0.1667, 0.2699], ["H", 0.3333, 0.5, 0.2699], ["H", 0.5, 0.8333, 0.2699], ["H", 0.6667, 0.6667, 0.2699], ["H", 0.6667, 0.1667, 0.2699], ["H", 0.8333, 0.5, 0.2699], ["H", 0.0, 0.8333, 0.2699], ["H", 1.0, 0.3333, 0.2699], ["O", 0.9478, 0.976, 0.9629], ["O", 0.6053, 0.3843, 0.9095], ["Zr", 0.1836, 0.2673, 0.8726], ["O", 0.8166, 0.3419, 0.7245], ["O", 0.403, 0.7622, 0.8552], ["O", 0.5351, 0.4313, 0.8515], ["Zr", 0.4324, 0.2913, 0.8191], ["O", 0.4333, 0.0923, 0.899], ["Zr", 0.0515, 0.1327, 0.9326], ["O", 0.0211, 0.6505, 0.7216], ["O", 0.3335, 0.8442, 0.7276], ["O", 0.0979, 0.6023, 0.8289], ["O", 0.3882, 0.6597, 0.785], ["Zr", 0.6609, 0.6633, 0.6954], ["O", 0.5782, 0.287, 0.791], ["O", 0.5014, 0.5997, 0.7299], ["O", 0.4871, 0.033, 0.6701], ["O", 0.1053, 0.5604, 0.8984], ["N", 0.3244, 0.6452, 0.9547], ["N", 0.0217, 0.2554, 0.9035], ["O", 0.8206, 0.6046, 0.785], ["O", 0.3171, 0.3162, 0.7378], ["O", 0.6169, 0.9863, 0.9014], ["Zr", 0.8603, 0.5129, 0.6943], ["La", 0.0405, 0.3651, 0.8189], ["O", 0.6786, 0.8352, 0.7929], ["N", 0.73, 0.0658, 0.7268], ["N", 0.8323, 0.5707, 0.8652], ["O", 0.8369, 0.164, 0.7882], ["O", 0.7004, 0.3386, 0.6709], ["Zr", 0.4782, 0.8223, 0.9337], ["O", 0.2724, 0.91, 0.8494], ["O", 0.7396, 0.5641, 0.7226], ["Zr", 0.6817, 0.3616, 0.8659], ["O", 0.758, 0.8269, 0.8489], ["O", 0.3308, 0.8354, 0.9045], ["O", 0.1774, 0.871, 0.958], ["Zr", 0.8572, 0.0076, 0.6927], ["O", 0.816, 0.6474, 0.6696], ["La", 0.8799, 0.5401, 0.9259], ["Zr", 0.3186, 0.4946, 0.7593], ["O", 0.098, 0.2859, 0.6645], ["O", 0.9921, 0.9833, 0.6697], ["O", 0.5651, 0.7172, 0.9142], ["Zr", 0.1508, 0.146, 0.7569], ["O", 0.1228, 0.3222, 0.7734], ["Zr", 0.815, 0.117, 0.8838], ["Zr", 0.4872, 0.9827, 0.8672], ["Zr", 0.3524, 0.9892, 0.7591], ["O", 0.5275, 0.1717, 0.8429], ["Zr", 0.8945, 0.2272, 0.7445], ["O", 0.1798, 0.006, 0.7311], ["O", 0.0239, 0.5354, 0.6697], ["O", 0.7918, 0.1294, 0.6694], ["La", 0.5061, 0.6502, 0.8276], ["O", 0.6491, 0.8544, 0.9635], ["O", 0.5244, 0.5103, 0.9587], ["N", 0.6879, 0.0465, 0.8427], ["O", 0.4374, 0.4406, 0.7918], ["Zr", 0.9053, 0.583, 0.822], ["O", 0.3219, 0.1855, 0.669], ["O", 0.385, 0.17, 0.9562], ["O", 0.9762, 0.1523, 0.8484], ["O", 0.2431, 0.4254, 0.8447], ["O", 0.9874, 0.8068, 0.8336], ["Zr", 0.8248, 0.9818, 0.8181], ["O", 0.0179, 0.4849, 0.9579], ["Zr", 0.6493, 0.1624, 0.6982], ["O", 0.0122, 0.0142, 0.7915], ["O", 0.1813, 0.1102, 0.9064], ["Zr", 0.2347, 0.9533, 0.9186], ["La", 0.2865, 0.402, 0.6888], ["O", 0.714, 0.34, 0.9605], ["Zr", 0.1655, 0.9653, 0.8186], ["N", 0.4781, 0.143, 0.7249], ["La", 0.9407, 0.7697, 0.7509], ["Zr", 0.2059, 0.7076, 0.8662], ["Zr", 0.8807, 0.7729, 0.8735], ["Zr", 0.6658, 0.1715, 0.8088], ["O", 0.1686, 0.8554, 0.7834], ["O", 0.1999, 0.8396, 0.6716], ["O", 0.1447, 0.3059, 0.9602], ["Zr", 0.1683, 0.4756, 0.9312], ["O", 0.8701, 0.9638, 0.9068], ["O", 0.5124, 0.0002, 0.782], ["O", 0.3128, 0.423, 0.9051], ["O", 0.684, 0.8317, 0.6704], ["O", 0.8425, 0.6871, 0.9606], ["La", 0.5596, 0.3817, 0.7482], ["Zr", 0.556, 0.1979, 0.9344], ["O", 0.2998, 0.1281, 0.7856], ["O", 0.7517, 0.2635, 0.8955], ["Zr", 0.5188, 0.5118, 0.9162], ["O", 0.0081, 0.1456, 0.7261], ["N", 0.8146, 0.3643, 0.8279], ["Zr", 0.7739, 0.8101, 0.9389], ["O", 0.515, 0.5138, 0.6686], ["O", 0.7494, 0.6616, 0.9084], ["O", 0.2463, 0.1617, 0.8421], ["O", 0.3203, 0.6414, 0.6709], ["La", 0.5696, 0.8426, 0.7505], ["O", 0.0584, 0.8072, 0.8974], ["Zr", 0.3148, 0.0341, 0.6927], ["O", 0.7871, 0.839, 0.7236], ["O", 0.2083, 0.5225, 0.726], ["O", 0.5143, 0.0077, 0.9577], ["Zr", 0.2005, 0.6775, 0.6999]]}, "structure_after_r2scan": {"lattice_angstrom": [[9.567, 5.524, 0.0], [-9.567, 5.524, 0.0], [0.0, 0.0, 44.637]], "sites_fractional": [["Ga", 0.0038, 0.5042, 0.6281], ["Ga", 0.1685, 0.8335, 0.6295], ["Ga", 0.002, 0.0005, 0.6287], ["Ga", 0.1514, 0.3248, 0.6256], ["Ga", 0.3324, 0.6645, 0.6296], ["Ga", 0.3313, 0.1722, 0.6271], ["Ga", 0.503, 0.5025, 0.627], ["Ga", 0.668, 0.8363, 0.6284], ["Ga", 0.4971, 0.0037, 0.6291], ["Ga", 0.6697, 0.3348, 0.6289], ["Ga", 0.8329, 0.6681, 0.628], ["Ga", 0.8302, 0.1663, 0.6285], ["N", 0.1701, 0.6696, 0.6139], ["N", 0.3311, 0.0028, 0.6143], ["N", 0.1639, 0.1646, 0.6124], ["N", 0.3297, 0.4957, 0.6147], ["N", 0.4989, 0.8353, 0.6158], ["N", 0.5035, 0.3354, 0.6144], ["N", 0.6676, 0.6702, 0.6134], ["N", 0.8345, 0.0015, 0.614], ["N", 0.6639, 0.1667, 0.614], ["N", 0.8346, 0.502, 0.6142], ["N", 0.0018, 0.8324, 0.6148], ["N", 0.9903, 0.3344, 0.6127], ["Ga", 0.1673, 0.6673, 0.5706], ["Ga", 0.3329, 1.0, 0.5707], ["Ga", 0.1661, 0.1657, 0.5697], ["Ga", 0.3328, 0.4997, 0.5707], ["Ga", 0.4999, 0.8338, 0.5713], ["Ga", 0.501, 0.3334, 0.5705], ["Ga", 0.6673, 0.6676, 0.5701], ["Ga", 0.8339, 0.0004, 0.5706], ["Ga", 0.6664, 0.1667, 0.5706], ["Ga", 0.8336, 0.5001, 0.5707], ["Ga", 0.0007, 0.8333, 0.5709], ["Ga", 0.9979, 0.3334, 0.5698], ["N", 0.0, 0.5, 0.5561], ["N", 0.1667, 0.8333, 0.5561], ["N", 0.0, 0.0, 0.5561], ["N", 0.1667, 0.3333, 0.5561], ["N", 0.3333, 0.6667, 0.5561], ["N", 0.3333, 0.1667, 0.5561], ["N", 0.5, 0.5, 0.5561], ["N", 0.6667, 0.8333, 0.5561], ["N", 0.5, 0.0, 0.5561], ["N", 0.6667, 0.3333, 0.5561], ["N", 0.8333, 0.6667, 0.5561], ["N", 0.8333, 0.1667, 0.5561], ["Ga", 0.0, 0.5, 0.5122], ["Ga", 0.1667, 0.8333, 0.5122], ["Ga", 0.0, 0.0, 0.5122], ["Ga", 0.1667, 0.3333, 0.5122], ["Ga", 0.3333, 0.6667, 0.5122], ["Ga", 0.3333, 0.1667, 0.5122], ["Ga", 0.5, 0.5, 0.5122], ["Ga", 0.6667, 0.8333, 0.5122], ["Ga", 0.5, 0.0, 0.5122], ["Ga", 0.6667, 0.3333, 0.5122], ["Ga", 0.8333, 0.6667, 0.5122], ["Ga", 0.8333, 0.1667, 0.5122], ["N", 0.1667, 0.6667, 0.4979], ["N", 0.3333, 1.0, 0.4979], ["N", 0.1667, 0.1667, 0.4979], ["N", 0.3333, 0.5, 0.4979], ["N", 0.5, 0.8333, 0.4979], ["N", 0.5, 0.3333, 0.4979], ["N", 0.6667, 0.6667, 0.4979], ["N", 0.8333, 1.0, 0.4979], ["N", 0.6667, 0.1667, 0.4979], ["N", 0.8333, 0.5, 0.4979], ["N", 0.0, 0.8333, 0.4979], ["N", 1.0, 0.3333, 0.4979], ["Ga", 0.1667, 0.6667, 0.454], ["Ga", 0.3333, 1.0, 0.454], ["Ga", 0.1667, 0.1667, 0.454], ["Ga", 0.3333, 0.5, 0.454], ["Ga", 0.5, 0.8333, 0.454], ["Ga", 0.5, 0.3333, 0.454], ["Ga", 0.6667, 0.6667, 0.454], ["Ga", 0.8333, 1.0, 0.454], ["Ga", 0.6667, 0.1667, 0.454], ["Ga", 0.8333, 0.5, 0.454], ["Ga", 0.0, 0.8333, 0.454], ["Ga", 1.0, 0.3333, 0.454], ["N", 0.0, 0.5, 0.4397], ["N", 0.1667, 0.8333, 0.4397], ["N", 0.0, 0.0, 0.4397], ["N", 0.1667, 0.3333, 0.4397], ["N", 0.3333, 0.6667, 0.4397], ["N", 0.3333, 0.1667, 0.4397], ["N", 0.5, 0.5, 0.4397], ["N", 0.6667, 0.8333, 0.4397], ["N", 0.5, 0.0, 0.4397], ["N", 0.6667, 0.3333, 0.4397], ["N", 0.8333, 0.6667, 0.4397], ["N", 0.8333, 0.1667, 0.4397], ["Ga", 0.0, 0.5, 0.3958], ["Ga", 0.1667, 0.8333, 0.3958], ["Ga", 0.0, 0.0, 0.3958], ["Ga", 0.1667, 0.3333, 0.3958], ["Ga", 0.3333, 0.6667, 0.3958], ["Ga", 0.3333, 0.1667, 0.3958], ["Ga", 0.5, 0.5, 0.3958], ["Ga", 0.6667, 0.8333, 0.3958], ["Ga", 0.5, 0.0, 0.3958], ["Ga", 0.6667, 0.3333, 0.3958], ["Ga", 0.8333, 0.6667, 0.3958], ["Ga", 0.8333, 0.1667, 0.3958], ["N", 0.1667, 0.6667, 0.3815], ["N", 0.3333, 1.0, 0.3815], ["N", 0.1667, 0.1667, 0.3815], ["N", 0.3333, 0.5, 0.3815], ["N", 0.5, 0.8333, 0.3815], ["N", 0.5, 0.3333, 0.3815], ["N", 0.6667, 0.6667, 0.3815], ["N", 0.8333, 1.0, 0.3815], ["N", 0.6667, 0.1667, 0.3815], ["N", 0.8333, 0.5, 0.3815], ["N", 0.0, 0.8333, 0.3815], ["N", 1.0, 0.3333, 0.3815], ["H", 0.3333, 1.0, 0.3586], ["H", 0.1667, 0.1667, 0.3586], ["H", 0.3333, 0.5, 0.3586], ["H", 0.5, 0.8333, 0.3586], ["H", 0.6667, 0.6667, 0.3586], ["H", 0.6667, 0.1667, 0.3586], ["H", 0.8333, 0.5, 0.3586], ["H", 0.0, 0.8333, 0.3586], ["H", 1.0, 0.3333, 0.3586], ["Ga", 0.0031, 0.4993, 0.999], ["Ga", 0.1682, 0.8361, 0.9982], ["Ga", 0.9975, 0.9947, 0.0025], ["Ga", 0.1688, 0.3291, 0.0009], ["Ga", 0.3293, 0.6609, 0.9965], ["Ga", 0.3427, 0.1657, 0.9967], ["Ga", 0.5029, 0.5009, 0.9989], ["Ga", 0.6606, 0.8337, 0.0038], ["Ga", 0.4987, 0.9969, 0.9996], ["Ga", 0.6737, 0.3376, 0.0003], ["Ga", 0.8361, 0.6691, 0.0012], ["Ga", 0.8332, 0.1668, 0.0084], ["N", 0.1671, 0.6677, 0.0131], ["N", 0.3355, 0.0002, 0.014], ["N", 0.1715, 0.1622, 0.0131], ["N", 0.3341, 0.4976, 0.0137], ["N", 0.4916, 0.8291, 0.015], ["N", 0.5039, 0.3341, 0.0134], ["N", 0.6672, 0.668, 0.0149], ["N", 0.8321, 0.9997, 0.0166], ["N", 0.665, 0.1651, 0.015], ["N", 0.8389, 0.5026, 0.0145], ["N", 0.0031, 0.8331, 0.0155], ["N", 0.0024, 0.3329, 0.0151], ["Ga", 0.1676, 0.6678, 0.0569], ["Ga", 0.333, 0.0001, 0.0574], ["Ga", 0.1688, 0.1663, 0.0575], ["Ga", 0.3345, 0.5011, 0.0574], ["Ga", 0.4971, 0.8324, 0.0582], ["Ga", 0.4997, 0.3332, 0.0573], ["Ga", 0.6665, 0.6658, 0.0583], ["Ga", 0.8333, 0.9987, 0.06], ["Ga", 0.664, 0.1661, 0.059], ["Ga", 0.8346, 0.5007, 0.058], ["Ga", 0.0012, 0.8327, 0.0585], ["Ga", 0.0023, 0.3357, 0.0591], ["N", 0.0, 0.5, 0.0725], ["N", 0.1667, 0.8333, 0.0725], ["N", 0.0, 0.0, 0.0725], ["N", 0.1667, 0.3333, 0.0725], ["N", 0.3333, 0.6667, 0.0725], ["N", 0.3333, 0.1667, 0.0725], ["N", 0.5, 0.5, 0.0725], ["N", 0.6667, 0.8333, 0.0725], ["N", 0.5, 0.0, 0.0725], ["N", 0.6667, 0.3333, 0.0725], ["N", 0.8333, 0.6667, 0.0725], ["N", 0.8333, 0.1667, 0.0725], ["Ga", 0.0, 0.5, 0.1164], ["Ga", 0.1667, 0.8333, 0.1164], ["Ga", 0.0, 0.0, 0.1164], ["Ga", 0.1667, 0.3333, 0.1164], ["Ga", 0.3333, 0.6667, 0.1164], ["Ga", 0.3333, 0.1667, 0.1164], ["Ga", 0.5, 0.5, 0.1164], ["Ga", 0.6667, 0.8333, 0.1164], ["Ga", 0.5, 0.0, 0.1164], ["Ga", 0.6667, 0.3333, 0.1164], ["Ga", 0.8333, 0.6667, 0.1164], ["Ga", 0.8333, 0.1667, 0.1164], ["N", 0.1667, 0.6667, 0.1307], ["N", 0.3333, 1.0, 0.1307], ["N", 0.1667, 0.1667, 0.1307], ["N", 0.3333, 0.5, 0.1307], ["N", 0.5, 0.8333, 0.1307], ["N", 0.5, 0.3333, 0.1307], ["N", 0.6667, 0.6667, 0.1307], ["N", 0.8333, 1.0, 0.1307], ["N", 0.6667, 0.1667, 0.1307], ["N", 0.8333, 0.5, 0.1307], ["N", 0.0, 0.8333, 0.1307], ["N", 1.0, 0.3333, 0.1307], ["Ga", 0.1667, 0.6667, 0.1746], ["Ga", 0.3333, 1.0, 0.1746], ["Ga", 0.1667, 0.1667, 0.1746], ["Ga", 0.3333, 0.5, 0.1746], ["Ga", 0.5, 0.8333, 0.1746], ["Ga", 0.5, 0.3333, 0.1746], ["Ga", 0.6667, 0.6667, 0.1746], ["Ga", 0.8333, 1.0, 0.1746], ["Ga", 0.6667, 0.1667, 0.1746], ["Ga", 0.8333, 0.5, 0.1746], ["Ga", 0.0, 0.8333, 0.1746], ["Ga", 1.0, 0.3333, 0.1746], ["N", 0.0, 0.5, 0.1889], ["N", 0.1667, 0.8333, 0.1889], ["N", 0.0, 0.0, 0.1889], ["N", 0.1667, 0.3333, 0.1889], ["N", 0.3333, 0.6667, 0.1889], ["N", 0.3333, 0.1667, 0.1889], ["N", 0.5, 0.5, 0.1889], ["N", 0.6667, 0.8333, 0.1889], ["N", 0.5, 0.0, 0.1889], ["N", 0.6667, 0.3333, 0.1889], ["N", 0.8333, 0.6667, 0.1889], ["N", 0.8333, 0.1667, 0.1889], ["Ga", 0.0, 0.5, 0.2327], ["Ga", 0.1667, 0.8333, 0.2327], ["Ga", 0.0, 0.0, 0.2327], ["Ga", 0.1667, 0.3333, 0.2327], ["Ga", 0.3333, 0.6667, 0.2327], ["Ga", 0.3333, 0.1667, 0.2327], ["Ga", 0.5, 0.5, 0.2327], ["Ga", 0.6667, 0.8333, 0.2327], ["Ga", 0.5, 0.0, 0.2327], ["Ga", 0.6667, 0.3333, 0.2327], ["Ga", 0.8333, 0.6667, 0.2327], ["Ga", 0.8333, 0.1667, 0.2327], ["N", 0.1667, 0.6667, 0.2471], ["N", 0.3333, 1.0, 0.2471], ["N", 0.1667, 0.1667, 0.2471], ["N", 0.3333, 0.5, 0.2471], ["N", 0.5, 0.8333, 0.2471], ["N", 0.5, 0.3333, 0.2471], ["N", 0.6667, 0.6667, 0.2471], ["N", 0.8333, 1.0, 0.2471], ["N", 0.6667, 0.1667, 0.2471], ["N", 0.8333, 0.5, 0.2471], ["N", 0.0, 0.8333, 0.2471], ["N", 1.0, 0.3333, 0.2471], ["H", 0.3333, 1.0, 0.2699], ["H", 0.1667, 0.1667, 0.2699], ["H", 0.3333, 0.5, 0.2699], ["H", 0.5, 0.8333, 0.2699], ["H", 0.6667, 0.6667, 0.2699], ["H", 0.6667, 0.1667, 0.2699], ["H", 0.8333, 0.5, 0.2699], ["H", 0.0, 0.8333, 0.2699], ["H", 1.0, 0.3333, 0.2699], ["O", 0.9446, 0.9739, 0.9629], ["O", 0.6037, 0.3821, 0.9101], ["Zr", 0.1793, 0.2628, 0.8722], ["O", 0.8176, 0.3434, 0.7244], ["O", 0.3909, 0.7584, 0.8554], ["O", 0.5248, 0.4243, 0.853], ["Zr", 0.4253, 0.2893, 0.8195], ["O", 0.4293, 0.0906, 0.8989], ["Zr", 0.0478, 0.1313, 0.9325], ["O", 0.0205, 0.6546, 0.721], ["O", 0.3336, 0.8493, 0.7269], ["O", 0.0904, 0.598, 0.83], ["O", 0.3844, 0.6605, 0.7851], ["Zr", 0.6597, 0.6645, 0.6955], ["O", 0.5708, 0.283, 0.7916], ["O", 0.4992, 0.5996, 0.7298], ["O", 0.4862, 0.036, 0.67], ["O", 0.0982, 0.5557, 0.8989], ["N", 0.3208, 0.6443, 0.9544], ["N", 0.0167, 0.2533, 0.9038], ["O", 0.8143, 0.5962, 0.7843], ["O", 0.3145, 0.3182, 0.7383], ["O", 0.612, 0.9846, 0.9016], ["Zr", 0.8593, 0.5137, 0.6945], ["La", 0.0365, 0.3635, 0.8192], ["O", 0.6771, 0.8318, 0.793], ["N", 0.7269, 0.0661, 0.7265], ["N", 0.8228, 0.5663, 0.8645], ["O", 0.832, 0.1617, 0.7889], ["O", 0.7018, 0.3403, 0.6705], ["Zr", 0.4764, 0.8204, 0.9334], ["O", 0.2701, 0.9117, 0.8488], ["O", 0.7384, 0.5654, 0.7224], ["Zr", 0.6731, 0.3563, 0.8663], ["O", 0.7584, 0.8268, 0.849], ["O", 0.3277, 0.8339, 0.9047], ["O", 0.1713, 0.868, 0.9578], ["Zr", 0.8555, 0.0091, 0.6928], ["O", 0.8138, 0.6474, 0.6693], ["La", 0.8753, 0.5347, 0.9257], ["Zr", 0.3149, 0.4956, 0.7595], ["O", 0.1012, 0.2922, 0.6646], ["O", 0.9912, 0.987, 0.6694], ["O", 0.5612, 0.7135, 0.9136], ["Zr", 0.1476, 0.1472, 0.7568], ["O", 0.1182, 0.3237, 0.7731], ["Zr", 0.8104, 0.1137, 0.8839], ["Zr", 0.4806, 0.9765, 0.8667], ["Zr", 0.3519, 0.9923, 0.7587], ["O", 0.5224, 0.1687, 0.8429], ["Zr", 0.8898, 0.2254, 0.7451], ["O", 0.178, 0.0095, 0.7308], ["O", 0.0224, 0.5381, 0.6694], ["O", 0.7905, 0.129, 0.669], ["La", 0.4979, 0.6503, 0.8281], ["O", 0.6461, 0.8506, 0.9632], ["O", 0.5226, 0.509, 0.9583], ["N", 0.6814, 0.0411, 0.8429], ["O", 0.4349, 0.4419, 0.7925], ["Zr", 0.898, 0.5757, 0.8217], ["O", 0.3205, 0.1872, 0.6685], ["O", 0.3833, 0.1654, 0.9559], ["O", 0.9724, 0.1511, 0.8486], ["O", 0.2411, 0.4195, 0.8441], ["O", 0.9838, 0.8018, 0.8328], ["Zr", 0.8223, 0.9797, 0.8179], ["O", 0.0137, 0.4809, 0.9582], ["Zr", 0.6474, 0.1642, 0.6983], ["O", 0.007, 0.0101, 0.7911], ["O", 0.1751, 0.1049, 0.9061], ["Zr", 0.233, 0.9533, 0.9185], ["La", 0.2874, 0.4046, 0.6894], ["O", 0.7116, 0.3348, 0.9605], ["Zr", 0.1614, 0.9626, 0.8181], ["N", 0.4773, 0.1483, 0.7245], ["La", 0.9376, 0.7703, 0.7514], ["Zr", 0.1921, 0.7091, 0.8674], ["Zr", 0.8785, 0.7693, 0.8728], ["Zr", 0.6592, 0.1677, 0.8091], ["O", 0.1674, 0.8566, 0.7824], ["O", 0.1999, 0.843, 0.6712], ["O", 0.1424, 0.3043, 0.9602], ["Zr", 0.1639, 0.4727, 0.9313], ["O", 0.8663, 0.9626, 0.907], ["O", 0.51, 0.9994, 0.7814], ["O", 0.3083, 0.4184, 0.9051], ["O", 0.6835, 0.8323, 0.6701], ["O", 0.8409, 0.6846, 0.9606], ["La", 0.5609, 0.3888, 0.7497], ["Zr", 0.5566, 0.1932, 0.9338], ["O", 0.2952, 0.1278, 0.7856], ["O", 0.7454, 0.2601, 0.8962], ["Zr", 0.5151, 0.5085, 0.9156], ["O", 0.0049, 0.1456, 0.7261], ["N", 0.8083, 0.3608, 0.8281], ["Zr", 0.7717, 0.807, 0.9387], ["O", 0.5133, 0.5162, 0.6684], ["O", 0.7495, 0.6612, 0.9082], ["O", 0.239, 0.157, 0.8419], ["O", 0.3183, 0.6431, 0.6706], ["La", 0.5682, 0.8429, 0.7509], ["O", 0.0632, 0.8012, 0.8951], ["Zr", 0.3118, 0.0368, 0.6927], ["O", 0.7852, 0.84, 0.7233], ["O", 0.2101, 0.5281, 0.7259], ["O", 0.5128, 0.0047, 0.9579], ["Zr", 0.2004, 0.6807, 0.6998]]}, "definitions": "The barrier for holes is the channel's valence edge less the insulator's, and that for electrons is the insulator's conduction edge less the channel's. By our own rule, the glass's valence edge passes over one filled level for every 20 anions, which in oxides usually puts it 0.2 to 0.7 eV under the highest, and with nitrogen can put it further. Its conduction edge passes over up to as many empty levels that are spread over fewer than ten atoms.", "run_times": ["r²SCAN and HSE06 on the channel's crystal (4 atoms): 11 s on 16 vCPUs (Intel Xeon).", "melt, quench and vibrations of the glass with PET-MAD, 6 runs (98 atoms): 2,996 to 3,980 s each on 4 vCPUs (AMD EPYC).", "r²SCAN relaxation of the glass in the DFT code, 6 runs (98 atoms): 224 to 874 s each on 16 vCPUs (Intel Xeon).", "levels of the glass in the DFT code, once with HSE06 and twice with dielectric-dependent PBE0, 6 runs (98 atoms): 295 to 595 s each on 16 vCPUs (Intel Xeon).", "melt and quench of the insulator on the channel with PET-MAD, 10 runs (275 atoms): 1,145 to 1,849 s each on 16 vCPUs (AMD EPYC).", "r²SCAN relaxation of the stack in the DFT code, 10 runs (365 atoms): 373 to 1,210 s each on 16 vCPUs (Intel Xeon)."]}